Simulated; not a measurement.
{"formula": "TiTe1.485S0.515", "space_group": "P-3m1", "property": "random alloy", "of": {"alloy": "Ti(Te1-xSx)2", "x": 0.258}, "method": {"name": "r²SCAN+rVV10 on a special quasirandom cell of 99 atoms, at 0 K and without the entropy of mixing", "program": "The DFT code, and icet 4.0 for the arrangement", "known_error": "We have no test on such alloys, and in our tests on eight alloys of two metals, the mixing energy missed the measured or fitted one by 17 meV per atom on average, and by 48 in Cu–Au."}, "notes": ["Neither end member was found to have moments, and the cell was calculated without spin.", "The distances are means over each shared site's 3 nearest atoms.", "The formation energy is relative to ω-Ti (lower in r²SCAN+rVV10 than its usual form), trigonal Te and orthorhombic S₈."], "caution": "Some of these results are doubtful; see the notes after them.", "values": {"mixing_energy_meV_per_atom": 11.6, "interaction_parameter_eV_per_shared_site": 0.091, "formation_energy_eV_per_atom": -0.996, "density_g_per_cm3": 5.44, "volume_Å3_per_atom": 25.84, "volume_above_vegards_law_percent": 3.1, "mean_nearest_neighbour_distances_Å": {"Ti–Te": 2.77, "Ti–S": 2.42}}, "structure": {"cell": {"a": 3.678, "c": 6.616}, "sites": [["Ti", "1a", 0, 0, 0], [{"Te": 0.742, "S": 0.258}, "2d", "1/3", "2/3", 0.2454]], "relaxed_in": "r²SCAN+rVV10", "starting_structure": "one between the relaxed TiTe2 and TiS2, both begun in the structure of TiTe2, which is a measured one from the Crystallography Open Database"}, "ground_state": {"method": "r²SCAN+rVV10", "program": "dft", "energy_above_hull_meV_per_atom": 27}, "notes_on_the_results": {"notes": ["Those differ slightly, which adds to the error of any difference between the runs, and can by itself fail a check.", "The cell has no gap in r²SCAN+rVV10, so HSE06 wasn't run.", "Among measured and predicted phases the hull is of TiTe2 (P-3m1), Ti2S3 (Cc) and Te, and lies 15 meV per atom below the end members in this structure, from which the mixing energy is taken.", "The mixing energy takes the end members on the cell's own k-points, and would be 11.3 meV per atom with them on their usual meshes. In our tests on small cells of metals, the k-points left errors of up to 4 meV per atom in the mixing energy.", "The structure is the supercell's average, in TiTe2's symmetry, and the atoms lie up to 0.42 Å from its sites. A learned potential took the relaxation's first steps, and DFT finished it."]}, "run_times": {"this_property": ["r²SCAN+rVV10 single point, 4 runs (3 atoms): from 6 s (450 k-points, light settings) to 8 s (450 k-points, spin-polarised, light settings) on 4 vCPUs (AMD EPYC), summing to 28 s.", "r²SCAN+rVV10 relaxation, 3 runs (3 atoms): from 9 s to 12 s (both of those: 576 k-points, spin-polarised, 6 steps) on 16 vCPUs (AMD EPYC), summing to 32 s.", "r²SCAN+rVV10 single point with band energies (3 atoms, 648 k-points, bands at 320 k-points): 15 s on 4 vCPUs (AMD EPYC).", "r²SCAN+rVV10 single point with density of states (3 atoms, 2,025 k-points): 15 s on 4 vCPUs (AMD EPYC).", "r²SCAN+rVV10+SOC single point with density of states (3 atoms, 2,025 k-points): 11 s on 16 vCPUs (AMD EPYC).", "The learned potential PET-MAD, first guess at the structure, which DFT may not use (3 atoms): 14 s on 4 vCPUs (AMD EPYC).", "r²SCAN+rVV10 single point, 12 runs: from 5 s (3 atoms, 288 k-points, light settings) to 44 s (3 atoms, 1,584 k-points) on 4 vCPUs (Intel Xeon), summing to 2.4 min.", "r²SCAN+rVV10 single point (99 atoms, 48 k-points): 8.4 min on 16 vCPUs (Intel Xeon).", "r²SCAN+rVV10 relaxation, 4 runs (3 atoms): from 7 s (196 k-points, 5 steps) to 10 s (375 k-points, 7 steps) on 4 vCPUs (Intel Xeon), summing to 35 s.", "r²SCAN+rVV10 relaxation (99 atoms, 2×2×2 k-mesh, 6 steps): 4.4 min on 16 vCPUs (Intel Xeon).", "r²SCAN+rVV10 single point with band energies, 4 runs (3 atoms): from 5 s (450 k-points, bands at 20 k-points) to 10 s (450 k-points, bands at 232 k-points) on 4 vCPUs (Intel Xeon), summing to 26 s.", "The learned potential PET-MAD, relaxations of the shaken end members, with the choice of their supercell (99 atoms): 78 s on 4 vCPUs (Intel Xeon).", "HSE06 single point with band energies (3 atoms, 196 k-points, bands at 3 k-points): 26 s on 16 vCPUs (AMD EPYC).", "HSE06 single point with band energies, 2 runs (3 atoms, bands at 3 k-points): 5 s (288 k-points) and 10 s (33 k-points) on 16 vCPUs.", "icet and the learned potential PET-MAD, search for a special quasirandom structure, and its relaxation to start DFT from (99 atoms): 71 s on 4 vCPUs (AMD EPYC).", "r²SCAN+rVV10+SOC single point with band energies (3 atoms, 33 k-points, bands at 3 k-points): 8 s on 4 vCPUs (Intel Xeon).", "Together these used 4.3 vCPU-hours.", "Of these, the runs added for a random alloy's supercell (methods run: r²SCAN+rVV10, a learned potential, HSE06, r²SCAN+rVV10+SOC) used 4.2 vCPU-hours.", "A calculation may also rest on runs that weren't added for it.", "Its runs, timed or not, include those on its pure end members."]}}